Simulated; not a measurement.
{"guest": "O", "face": "C49-TiSi₂(021)", "about": "O in place of Si, from the face inwards. That bears on whether it gathers at the face of a growing film of TiSi2, or is buried in it. The face was cut from the crystal with a = 3.54, b = 13.59, c = 3.57 Å, with Si outermost. By rev-vdW-DF2's static energies this ending would take up more Si even at the film's Si-poor limit, so the real face would probably be partly covered.", "method": "Plane-wave PAW DFT in VASP 6.6.1, with its usual datasets at 450 eV. rev-vdW-DF2 made the structures, from the proposals of the learned potential PET-MAD. RPBE, BEEF-vdW and r²SCAN+rVV10 are single points on those, with all lengths scaled to each one's own lattice. The face is an ideal one, in a small cell with no other defect, and energies are electronic unless they say otherwise. The slab is Ti24Si48, 11.8 Å thick with its lowest 24 atoms held, in a cell of 0.81 nm² by 25.3 Å. Its k-mesh is 2×2 shifted for structures and 4×4 shifted for energies, which are extrapolated from a Gaussian smearing of 0.2 eV, and have a dipole correction. The slab's runs have no spin, and each state was tested for a magnet from one start in rev-vdW-DF2. Against rev-vdW-DF2's, lengths are +0.8% in RPBE, -0.1% in BEEF-vdW, -0.4% in r²SCAN+rVV10. The guest is counted from H2O less H2, in the gas, and the atom that it replaces from solid Si, which needn't be in equilibrium with this compound.", "search": "One Si atom was replaced in each of 4 of its planes, which belong to 2 unlike sublattices. Energies are compared within each. At each site, PET-MAD relaxed 32 starts up to 1.5 Å off the site, and DFT the lowest one or two that stayed within 2.4 Å of it and left the other atoms on theirs. Any structure in which whole planes of the film had slid was set aside, even if lower, since these values are for the unfaulted film. The guest may be lower between the atoms, on top of the face, or where a neighbour has filled the site, none of which is sought here, and nor is any barrier.", "known_errors": ["Our check against measurements, mostly quoted ones, had only lone atoms in pure metals, with no halogen and only two on a lattice site. It added the interstitials' zero-point energies. For the deepest H's energy against the enthalpy of solution in the bulk, in 14 cases (H), rev-vdW-DF2 was off by a mean 0.11 eV (24% of their mean size), and by 21% in the changes between them, which met our mark. The first figure is 42% in RPBE, 52% in BEEF-vdW and 23% in r²SCAN+rVV10. For the face's state against the deepest, beside the enthalpy of segregation, in 15 cases (C, S, Si and H), rev-vdW-DF2 was off by a mean 0.29 eV (23% of their mean size), and by 56% in the changes between them, which missed our mark. The first figure is 25% in RPBE, 25% in BEEF-vdW and 30% in r²SCAN+rVV10. Those on a lattice site were off by 0.70 eV (50%) and 0.75 eV (79%), against measurements that we had marked beforehand as weak.", "In random samples, the differences between a case's states and tops moved by a mean 0.01 eV (1% of their mean size) and at most 0.10 eV, in 174 cases, with two more k-points each way in rev-vdW-DF2. Lone atoms' formation energies then moved by a mean 0.01 eV (1% of their mean size) and at most 0.14 eV, in 171 cases. The Bader charges' grid wasn't tested.", "Our DFT code, a second code with its own datasets, differed on the energies between states and tops by a mean 0.02 eV (1% of their mean size) and at most 0.14 eV, in 122 cases, and in r²SCAN+rVV10 by a mean 0.02 eV (1% of their mean size) and at most 0.15 eV, in 122 cases. It didn't repeat the formation energies.", "On lattice sites, a larger slab moved those differences in rev-vdW-DF2 by a mean 0.11 eV (13% of their mean size) and at most 0.53 eV, in 18 cases, and the formation energies by a mean 0.09 eV (5% of their mean size) and at most 0.59 eV, in 20 cases.", "Between the atoms, a larger slab moved those differences in rev-vdW-DF2 by a mean 0.08 eV (4% of their mean size) and at most 0.37 eV, in 9 cases, and the formation energies by a mean 0.05 eV (4% of their mean size) and at most 0.20 eV, in 9 cases.", "With three times the starts, on the same potential, 1 of 119 states and 1 of 15 tops were new or over 0.05 eV lower."], "sites": [{"site_under_the_outermost_atoms_Å": 0.0, "sublattice": "A", "the_guest_lies": "beside or over the vacancy, rather than in it", "formation_energy_eV": {"rev-vdW-DF2": -1.13, "RPBE": -0.85, "BEEF-vdW": -1.09, "r²SCAN+rVV10": -1.24, "range": "0.39 eV, 36% of their mean size", "signs": "agree"}, "energy_over_that_at_5.4_Å_eV": {"rev-vdW-DF2": -2.65, "RPBE": -2.75, "BEEF-vdW": -2.82, "r²SCAN+rVV10": -2.81, "range": "0.17 eV, 6% of their mean size", "signs": "agree"}, "in_rev-vdW-DF2": {"move_off_the_site_Å": 2.06, "height_over_the_clean_face's_outermost_atoms_Å": 0.17, "nearest_neighbours_Å": {"Si": [1.73], "Ti": [2.03, 2.09]}, "bader_charge_e": -1.4, "largest_move_of_a_film_atom_Å": 0.27, "it_and_its_neighbours_Å": "O 0.00 0.00 0.17; Si 0.90 1.48 0.11; Ti 1.03 -1.02 -1.24; Ti -1.49 0.80 -1.06"}}, {"site_under_the_outermost_atoms_Å": 0.3, "sublattice": "B", "the_guest_lies": "beside or over the vacancy, rather than in it", "formation_energy_eV": {"rev-vdW-DF2": -0.82, "RPBE": -0.54, "BEEF-vdW": -0.79, "r²SCAN+rVV10": -0.91, "range": "0.37 eV, 48% of their mean size", "signs": "agree"}, "energy_over_that_at_5.1_Å_eV": {"rev-vdW-DF2": -2.77, "RPBE": -2.91, "BEEF-vdW": -2.99, "r²SCAN+rVV10": -2.96, "range": "0.22 eV, 8% of their mean size", "signs": "agree"}, "in_rev-vdW-DF2": {"move_off_the_site_Å": 1.97, "height_over_the_clean_face's_outermost_atoms_Å": 0.07, "nearest_neighbours_Å": {"Si": [1.71], "Ti": [2.13, 2.13]}, "bader_charge_e": -1.42, "largest_move_of_a_film_atom_Å": 0.2, "it_and_its_neighbours_Å": "O 0.00 0.00 0.07; Si -1.41 0.97 0.07; Ti -0.93 -1.40 -1.24; Ti 0.98 1.37 -1.24"}}, {"site_under_the_outermost_atoms_Å": 5.1, "sublattice": "B", "the_guest_lies": "beside or over the vacancy, rather than in it", "formation_energy_eV": {"rev-vdW-DF2": 1.95, "RPBE": 2.37, "BEEF-vdW": 2.21, "r²SCAN+rVV10": 2.05, "range": "0.42 eV, 20% of their mean size", "signs": "agree"}, "in_rev-vdW-DF2": {"move_off_the_site_Å": 0.98, "height_over_the_clean_face's_outermost_atoms_Å": -4.35, "nearest_neighbours_Å": {"Si": [1.82, 1.82], "Ti": [2.05]}, "bader_charge_e": -1.55, "largest_move_of_a_film_atom_Å": 0.28, "it_and_its_neighbours_Å": "O 0.00 0.00 -4.35; Si -1.00 -1.27 -3.51; Si 0.83 1.38 -3.51; Ti -1.68 1.16 -4.49"}}, {"site_under_the_outermost_atoms_Å": 5.4, "sublattice": "A", "the_guest_lies": "in the site", "formation_energy_eV": {"rev-vdW-DF2": 1.51, "RPBE": 1.9, "BEEF-vdW": 1.72, "r²SCAN+rVV10": 1.57, "range": "0.39 eV, 23% of their mean size", "signs": "agree"}, "in_rev-vdW-DF2": {"move_off_the_site_Å": 0.77, "height_over_the_clean_face's_outermost_atoms_Å": -4.72, "nearest_neighbours_Å": {"Si": [1.79], "Ti": [2.06, 2.06]}, "bader_charge_e": -1.41, "largest_move_of_a_film_atom_Å": 0.17, "it_and_its_neighbours_Å": "O 0.00 0.00 -4.72; Si 0.74 -0.51 -3.18; Ti -1.85 -0.71 -4.18; Ti 0.01 1.99 -4.18"}}], "run_times": ["rev-vdW-DF2 single points on a crystal at several volumes in VASP, 2 runs (2 to 6 atoms): 395 to 1,139 s each on 16 vCPUs (AMD EPYC).", "RPBE single points on a crystal at several volumes in VASP, 2 runs (2 to 6 atoms): 23 to 303 s each on 16 vCPUs (AMD EPYC, Intel Xeon).", "BEEF-vdW single points on a crystal at several volumes in VASP, 2 runs (2 to 6 atoms): 395 to 1,017 s each on 16 vCPUs (AMD EPYC).", "r²SCAN+rVV10 single points on a crystal at several volumes in VASP, 2 runs (2 to 6 atoms): 367 to 1,072 s each on 16 vCPUs (AMD EPYC).", "a search with the learned potential PET-MAD, 5 runs (72 atoms): 45 to 96 s each on 16 vCPUs (AMD EPYC).", "rev-vdW-DF2 relaxation of a slab in VASP, with the learned potential PET-MAD choosing the steps, 9 runs (72 atoms): 470 to 1,649 s each on 16 vCPUs (AMD EPYC, Intel Xeon).", "rev-vdW-DF2 single point on a slab in VASP, with Bader's charges by critic2, 7 runs (72 atoms): 879 to 1,586 s each on 16 vCPUs (AMD EPYC, Intel Xeon).", "RPBE, BEEF-vdW and r²SCAN+rVV10 single points on a slab in VASP, 5 runs (72 atoms): 3,120 to 7,635 s each on 16 vCPUs (AMD EPYC, Intel Xeon).", "rev-vdW-DF2 test for spin in VASP, 5 runs (72 atoms): 1,034 to 1,294 s each on 16 vCPUs (AMD EPYC, Intel Xeon).", "rev-vdW-DF2 relaxation of a molecule, and its single points in four functionals, in VASP, 2 runs (2 to 3 atoms): 132 to 209 s each on 16 vCPUs (AMD EPYC)."]}